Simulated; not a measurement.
{"formula": "BaCaMnTe3", "space_group": "Cmcm", "property": "orbital make-up of the electronic states", "method": {"name": "r²SCAN+rVV10, with Löwdin's projections of the states", "program": "our DFT code", "known_error": "In our tests on 61 crystals, our DFT code and VASP agreed within 0.05 eV on a centre and 1 point on a share nine times in ten, but another choice of orbitals often changes a share by 10 to 60% of itself, and typically moves a centre by 0.1 eV, or by 0.3 for an early metal's d and 0.7 for a metal's p."}, "notes": ["Our DFT code projects the states on free atoms' orbitals, made orthogonal by Löwdin's method, and our own script averages over energy, so counts and shares are approximate.", "A shell's centre is the mean energy of the middle 80% of its filled states, over all its element's atoms, and its marks are the means around their 10% and 90% points. Its count includes its share of the bonds, so a formally empty shell has one too.", "Energies are from the valence-band top, and states are counted down to −12 eV, or −17 for Ba 5p, Te 5s and Te 5p. A shell may have gaps between its marks, so its centre is a mean and needn't be a level. Weight in a distant band can pull a mark far out, and the centre too.", "The shares of the highest filled and the lowest empty state are means over any states that are degenerate with them. Those within 0.3 eV can differ, since a flatter band nearby can outweigh that state.", "The rest of the states lies in shells that aren't named, such as most elements' outer s, or in no orbital, as between the atoms. Most metals' empty p shells aren't projected on, so their neighbours' counts and shares take in part of that weight.", "The empty d shells of Ba and Ca are projected on for the shares, and not for the counts.", "The d shells of Ba and Ca are wide enough to take in part of the neighbours' states, so their weight in the filled states can be too high.", "These states are calculated without spin–orbit coupling, which would split Ba 5p and Te 5p.", "The remaining notes are on the crystal's structure and ground state.", "Without a U, the gap in r²SCAN+rVV10 of a compound with moments on an open d shell can be several times too narrow.", "With spin–orbit coupling a gap in r²SCAN+rVV10 is usually too narrow, so it needn't be nearer the real one than the gap without.", "r²SCAN+rVV10 can choose the wrong magnetic order, or give one to a crystal that really has none."], "caution": "The crystal's structure or ground state is in some doubt; see the notes after the results.", "structure": {"cell": {"a": 4.559, "b": 15.016, "c": 11.677}, "sites": [["Ba", "4c", 0, 0.2487, 0.25], ["Ca", "4a", 0, 0, 0], ["Mn", "4c", 0, 0.532, 0.25], ["Te", "4c", 0, 0.9273, 0.25], ["Te", "8f", 0, 0.3604, 0.565]], "relaxed_in": "r²SCAN+rVV10", "starting_structure": "a calculated one from the Open Quantum Materials Database"}, "values": {"filled_shells": {"Ba 5p": {"electrons_per_atom": 6.0, "centre_eV": -13.05, "lower_mark_eV": -13.2, "upper_mark_eV": -12.6}, "Mn 3d": {"electrons_per_atom": 5.4, "centre_eV": -2.84, "lower_mark_eV": -3.5, "upper_mark_eV": -0.9}, "Te 5s": {"electrons_per_atom": 1.9, "centre_eV": -10.11, "lower_mark_eV": -10.7, "upper_mark_eV": -9.1}, "Te 5p": {"electrons_per_atom": 5.2, "centre_eV": -1.66, "lower_mark_eV": -3.3, "upper_mark_eV": -0.5}}, "shares_within_0.3_eV_of_the_valence_band_top_percent": {"Te 5p": 76, "Mn 3d": 14, "Ca 3d": 4, "Ba 5d": 4, "the rest": 3}, "shares_within_0.3_eV_of_the_conduction_band_bottom_percent": {"Ba 5d": 37, "Mn 3d": 33, "Ca 3d": 13, "Te 5p": 3, "Te 5s": 1, "the rest": 13}, "shares_of_the_highest_filled_state_percent": {"Te 5p": 78, "Mn 3d": 15, "Ba 5d": 3, "Ca 3d": 1, "the rest": 3}, "shares_of_the_lowest_empty_state_percent": {"Ba 5d": 43, "Mn 3d": 26, "Ca 3d": 16, "Te 5s": 1, "Te 5p": 1, "the rest": 12}}, "ground_state": {"method": "r²SCAN+rVV10", "program": "our DFT code", "energy_above_hull_meV_per_atom": 10, "magnetic_order": "antiferromagnetic"}, "repeats": [{"of": "the analysis of the shells", "report": ["Our own script projected VASP's r²SCAN+rVV10 states of our DFT code's structure on free atoms' orbitals, made orthogonal by Löwdin's method, so counts and shares are approximate.", "Filled states per atom, of the shells that this analysis covers, with their centre, and in brackets their mean energies around the 10% and the 90% mark: Ba 5p, 6.0 electrons at −13.05 eV (−13.20 to −12.66); Mn 3d, 5.4 electrons at −2.84 eV (−3.47 to −0.93); Te 5s, 1.9 electrons at −10.11 eV (−10.73 to −9.08); Te 5p, 5.2 electrons at −1.66 eV (−3.31 to −0.46).", "Energies are from the valence-band top, and states are counted down to −12 eV, or −17 for Ba 5p, Te 5s and Te 5p. A shell may have gaps between its marks, and a little weight in a distant band can pull either one far out.", "The highest energy at which Ba 5p holds most of the states is −12.90 eV, and the next band begins 1.85 eV above that."]}, {"of": "the analysis of the band edges", "report": ["Our own script projected VASP's r²SCAN+rVV10 states of our DFT code's structure on free atoms' orbitals, made orthogonal by Löwdin's method, so counts and shares are approximate.", "States within 0.3 eV of the valence-band top: 75% Te 5p, 14% Mn 3d, 4% Ca 3d, 4% Ba 5d and 3% in other orbitals. The highest filled state itself is 76% Te 5p, 16% Mn 3d, 3% Ca 3d, 2% Ba 5d and 3% in other orbitals. The d shells of Ba and Ca are wide enough to take in part of their neighbours' states, so their shares can be too high.", "States within 0.3 eV of the conduction-band bottom: 38% Ba 5d, 32% Mn 3d, 14% Ca 3d, 3% Te 5p, 1% Te 5s and 13% in other orbitals. The lowest empty state itself is 44% Ba 5d, 26% Mn 3d, 17% Ca 3d, 1% Te 5s, 1% Te 5p and 12% in other orbitals.", "The analysis covers only Ba 5d, Ca 3d, Mn 3d, Te 5s and Te 5p, so any other shell, such as the s of Ba, Ca and Mn, counts among the other orbitals, however large its part."]}], "notes_on_the_results": {"notes": ["The highest energy at which Ba 5p holds most of the states is −12.89 eV, and the next band begins 1.85 eV above that.", "The remaining notes are on the crystal's structure and ground state.", "The ground state's band edges weren't searched for again with spin–orbit coupling, so its gap with that may be too wide."]}, "run_times": {"this_property": ["Our DFT code, r²SCAN+rVV10 single point with density of states, 2 runs (24 atoms, 36 k-points, 280-point k-mesh for the density of states, spin-polarised): 5.0 to 5.6 min each on 16 vCPUs (AMD EPYC).", "Of these, the runs added for the analysis of the shells (methods run: r²SCAN+rVV10) used 81 vCPU-minutes.", "Of these, the runs added for the analysis of the band edges (methods run: r²SCAN+rVV10) used 89 vCPU-minutes.", "A calculation may also rest on runs that weren't added for it."]}}